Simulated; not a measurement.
{"formula": "Sc2CrRe3", "space_group": "R-3m", "property": "relaxed structure and formation energy", "method": {"name": "r²SCAN", "program": "dft", "known_error": "On magnetic metals in our tests, it missed measured formation enthalpies by 0.08 eV per atom and volumes by 2% on average. Its competing phases and elements may have used any of our builds. Put on one zero, their energies agreed within 0.13 meV per atom in nine of ten, but about one magnetic run in fifty ended in another state."}, "notes": ["A learned potential took the relaxation's first steps, and DFT finished it. No distortion of lower symmetry was looked for, except any that an order of spins or orbitals brings, so the crystal may be unstable against one.", "The values with spin–orbit coupling rest on a further run, with no atom moved and the spins started along c. All the others leave it out.", "The hull is built from a list of measured and predicted phases of these elements, in the same method. Most of those were relaxed by a learned potential and then loosely by DFT, which in a few left the potential's cell as it was.", "In our tests the cohesive energies of 22 transition metals missed by 0.4 eV per atom on average, and a compound carries its elements' errors in proportion.", "The states at the Fermi level are averaged over about 0.1 eV.", "r²SCAN puts the magnetic metals Cr, Fe and Co too low in energy beside many of their compounds, so one that has been made can seem unstable, most of all where that element is among its competing phases. In our tests, the formation energies of CoSb, Co₂P, Zr₂Co, HfCo₂, FeGe, FeSi and Cr₃Si lay about 0.1 to 0.2 eV per atom above measured ones, but those of Pt's alloys with Cr or Fe (CrPt₃, FePt, FePt₃ and Fe₃Pt) lay about as far below.", "r²SCAN can give a metal moments that are too large, or that the real one lacks, and can choose the wrong order."], "values": {"formation_energy_eV_per_atom": -0.267, "energy_above_hull_meV_per_atom": 19, "cohesive_energy_eV_per_atom": 5.96, "band_gap_eV": 0.0, "states_at_fermi_level_per_eV_per_atom": 0.48, "unenhanced_sommerfeld_coefficient_mJ_per_K2_per_mol_of_atoms": 1.13, "density_g_per_cm3": 11.55, "volume_Å3_per_atom": 16.78, "magnetic_order": "antiferromagnetic", "kind_of_order_is_decided_in_this_method": true, "net_moment_μB_per_formula_unit": 0.0, "formation_energy_with_spin_orbit_eV_per_atom": -0.259, "band_gap_with_spin_orbit_eV": 0.0, "states_at_fermi_level_with_spin_orbit_per_eV_per_atom": 0.44, "dimensions_of_bonding": 3, "is_polar": false, "nearest_neighbours_Å": {"Re–Re": 2.6, "Cr–Re": 2.63, "Sc–Cr": 3.05}, "neighbours": {"Sc": "3 Cr at 3.05 Å, 9 Re (6 at 3.05 and 3 at 3.10 Å) and 4 Sc at 3.20 Å", "Cr": "6 Re at 2.63 Å and 6 Sc at 3.05 Å [icosahedron]", "Re": "4 Re at 2.60 Å, 2 Cr at 2.63 Å and 6 Sc (4 at 3.05 and 2 at 3.10 Å) [icosahedron]"}, "lowest_mixture_of_other_formulas": [{"formula": "ScRe2", "space_group": "P6_3/mmc", "share_of_atoms": 0.75, "formation_energy_eV_per_atom": -0.381, "structure_is_from": "the Materials Project"}, {"formula": "Cr", "share_of_atoms": 0.167}, {"formula": "Sc", "share_of_atoms": 0.083}], "energy_above_that_mixture_meV_per_atom": 19}, "structure": {"cell": {"a": 5.192, "c": 12.94}, "sites": [["Sc", "6c", 0, 0, 0.3762], ["Cr", "3a", 0, 0, 0], ["Re", "9d", 0.5, 0, 0.5]], "relaxed_in": "r²SCAN", "before_relaxation": {"source": "a calculated one from the Alexandria database", "space_group": "R-3m", "cell": {"a": 5.254, "c": 12.62}, "sites": [["Sc", "6c", 0, 0, 0.375], ["Cr", "3a", 0, 0, 0], ["Re", "9d", 0.5, 0, 0.5]]}}, "notes_on_the_results": {"notes": ["The formation energy is relative to hcp Sc (ferromagnetic in r²SCAN, unlike the real metal; the moments lower that metal by about 40 meV per Sc atom), antiferromagnetic bcc Cr and hcp Re.", "Another structure of this formula, one from our own calculations in space group P6_3/mmc, lies 4 meV per atom below the crystal, which counts as a tie, and has nearly the same volume.", "The relaxed crystal is itself among the listed phases, one from Alexandria."]}, "run_times": {"relaxation_and_ground_state": ["The learned potential PET-OMat, first guess at the structure, which DFT may not use (6 atoms): 11 s on 4 vCPUs (AMD EPYC).", "r²SCAN single point, 13 runs: from 9 s (6 atoms, 7×7×7 k-mesh, light settings) to 25 s (12 atoms, 200 k-points, spin-polarised, light settings) on 4 vCPUs (Intel Xeon), summing to 3.3 min.", "r²SCAN single point, 5 runs (12 atoms, spin-polarised): from 16 s to 29 s (both of those: 200 k-points, light settings) on 16 vCPUs (Intel Xeon), summing to 1.8 min.", "r²SCAN relaxation, 9 runs: from 14 s (6 atoms, 7×7×7 k-mesh, spin-polarised, 4 steps) to 45 s (12 atoms, 196 k-points, spin-polarised, 6 steps) on 16 vCPUs (Intel Xeon), summing to 3.6 min.", "r²SCAN single point with band energies (12 atoms, 500 k-points, bands at 150 k-points, spin-polarised): 38 s on 16 vCPUs (Intel Xeon).", "r²SCAN single point with density of states (12 atoms, 108 k-points, 864-point k-mesh for the density of states, spin-polarised): 18 s on 16 vCPUs (Intel Xeon).", "r²SCAN+SOC single point with density of states (12 atoms, 108 k-points, 864-point k-mesh for the density of states): 66 s on 16 vCPUs (Intel Xeon).", "Together these used 2.2 vCPU-hours."]}}